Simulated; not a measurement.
{"step": "H2* → 2 H*", "covered_by": "Cl*, 10 in the cell, or 8.1 a nm²", "face": "tetragonal MoSi₂(112)", "about": "Part of a network of reactions for the thermal atomic layer deposition of MoSi2 on itself. The slab was cut from the crystal at rev-vdW-DF2's lattice (a = 3.215, c = 7.867 Å), and is 8.3 Å thick, with its lowest 57% of atoms held and Si outermost. In rev-vdW-DF2 it had the lowest surface energy of 19 endings of 9 low-index faces that aren't polar, each in its smallest cell, at chemical potentials midway between those of the film's equilibria with its two neighbouring solids. In rev-vdW-DF2's tests of this slab with Cl, CO and an adatom, a finer k-mesh than the energies' moved an energy of adsorption by up to 0.02 eV (1.8%), a wider cell (where the site was the same) by 0.03 eV (2.3%), and more held layers by 0.09 eV (7.4%), where the percentages are of those energies' mean size. Its outer atoms shift off their symmetric places, in patterns that lie within 0.02 eV a cell of one another. The film is taken to be this form of the crystal, though it may grow in another, or be amorphous.", "method": "Plane-wave PAW DFT in our DFT code. rev-vdW-DF2 made the structures and vibrations, from starts that learned potentials proposed, and r²SCAN+rVV10, optB88-vdW and RPBE are single points on those structures. optB88-vdW is close kin to rev-vdW-DF2, so their agreement shows little. RPBE has no dispersion, so it binds large fragments too weakly, to the slab and to each other. A star marks what is adsorbed. Energies are electronic, with no zero-point energy unless they say so. PET-MAD ran with D3 dispersion. The slab is Mo24Si60, with its lowest 48 atoms held, in a cell of 1.24 nm² by 25 Å, with a dipole correction. Its k-mesh is 2×2 shifted for structures and 3×3 for energies, which are extrapolated from a Gaussian smearing of 0.2 eV. Each energy had a search for lower electronic states. rev-vdW-DF2's also tested for a magnet, and the other methods have spin only where it found one. In a bond or a structure the slab's atoms are marked (s) and the layer's (l), and z is from the slab's highest atom under the layer alone. Atoms count as bonded within 1.22 times the sum of their covalent radii plus 0.1 Å, and hollows of different stacking aren't told apart. Wavenumbers are with the slab held still, so by the reduced mass the stretch of a bond to one of its atoms is too low, by up to about half where that atom is much the lighter. The layer is held still too, so the stretch of a heavy atom's bond to one of its light atoms can be several times too low. The layer's copies are spectators, and whatever the equation names is added to them. Every structure has that same count, which stay whole on the slab but are arranged anew, and its energy is taken against the layer alone, as its own search arranged it, which needn't be the lowest way. What is added can squeeze the spectators into the rest of a small cell, which can cost more than on a wide face at this coverage. Only a metal atom that is added, bare or in a complex, may bond to spectators, and not if one of its ligands is their like. Any other bond to one counts as another species, and so as another step. Whether such a layer would form, or last at a process's temperature, isn't tested here. Each reactant and product is at its lowest found, in a cell of its own with the whole layer. But H2* was sought by landing the free molecule, so a lower form may lie behind a barrier. A path may pass through such a form, and the values still count from the given one.", "the_layer_alone_in_rev-vdW-DF2": {"copies_by_their_bonds": {"Cl to 1 Si": 7, "Cl to 1 Mo and 1 Si": 3}, "it_rebuilds_the_face": "It moves atoms of the slab by up to about 1.3 Å."}, "search": "The learned potential PET-MAD began 18 scans and 40 guesses with the bonds half made, tried tops in 80 further arrangements of the spectators, and refined the lowest. DFT tried 1 of its lowest paths, and a lower one may exist. Moves between sites, of the spectators too, are taken to be faster than the step.", "known_errors": ["Against 15 barriers of small molecules on Ru, Rh, Ir and NiAl, derived from measurements (three are those of functionals that match molecular beams, one of them RPBE), the mean absolute error was 0.41 eV (46% of the mean size) in rev-vdW-DF2, 0.50 (55%) in r²SCAN+rVV10, 0.35 (39%) in optB88-vdW and 0.16 (18%) in RPBE. On average rev-vdW-DF2 put the 7 from the gas 0.56 eV (77%) too low, the 5 splittings on the surface 0.29 eV (31%) too low and the 3 recombinations 0.28 eV (22%) too high. In rev-vdW-DF2, 29 differences between them of over 0.2 eV (0.87 on average) were 58% off, and 86% had the right sign. So rev-vdW-DF2 missed our pass mark (0.2 eV and 25%, with differences under 50% off and 85% right in sign). RPBE met it. Trends between faces are barely tested. No measured case had a halogen, a precursor or a large ligand, or was on Mo or a silicide.", "That check is of clean faces. Among spectators only two values were checked, water's binding among O on Ru and CO's barrier to burning among O on Rh (with 0.44 of a layer, against the measured 0.5), and the mean absolute error was 0.18 eV (20% of the mean size) in rev-vdW-DF2, 0.33 (37%) in r²SCAN+rVV10, 0.18 (21%) in optB88-vdW and 0.27 (30%) in RPBE. These are too few for a pass.", "A lower arrangement may exist. A fragment that is no step's reactant has seldom had such a start.", "Of 161 random states and tops on covered faces, a search twice as long from another seed found one lower by over 0.1 eV for 29 (18%), by 1.12 eV at most, and only a higher one for 25. It found one for 1 of the 2 that had none.", "In 14 random cases with no spin in the narrower cells, VASP's r²SCAN+rVV10 gave the saddles' heights over their two ends within 0.008 eV of this program's on average (1.0% of their mean size), and 0.04 eV at worst."], "outcome": "The top is a saddle that was converged on DFT's forces, with a negative curvature along its mode. DFT relaxations from its two sides gave the structures before and after it. Those could stop at 0.05 eV/Å, so either may be a shelf and no true minimum. It's the highest point of a path of several stages, not all of which DFT followed. The reactants are still whole on both sides of this saddle, so it only changes how they're bound. A further search went on from there towards the products, and its top lies 0.57 eV lower in rev-vdW-DF2.", "top_above_the_reactants_eV": {"covered": {"rev-vdW-DF2": 0.86, "r²SCAN+rVV10": 0.69, "optB88-vdW": 0.93, "RPBE": 1.16, "range": "0.47 eV, 52% of their mean size (0.24 eV without RPBE)"}, "clean": {"rev-vdW-DF2": 0.7, "r²SCAN+rVV10": 0.66, "optB88-vdW": 0.76, "RPBE": 0.78}}, "top_above_the_free_molecule_eV": {"covered": {"rev-vdW-DF2": 0.79, "r²SCAN+rVV10": 0.64, "optB88-vdW": 0.84, "RPBE": 1.19, "range": "0.55 eV, 64% of their mean size (0.20 eV without RPBE)", "signs": "agree"}, "clean": {"rev-vdW-DF2": 0.64, "r²SCAN+rVV10": 0.61, "optB88-vdW": 0.69, "RPBE": 0.8}}, "top_above_the_products_eV": {"covered": {"rev-vdW-DF2": 1.17, "r²SCAN+rVV10": 1.22, "optB88-vdW": 1.13, "RPBE": 1.28, "range": "0.15 eV, 13% of their mean size (0.09 eV without RPBE)"}, "clean": {"rev-vdW-DF2": 1.68, "r²SCAN+rVV10": 1.86, "optB88-vdW": 1.76, "RPBE": 1.75}}, "reaction_energy_eV": {"covered": {"r²SCAN+rVV10": -0.53, "optB88-vdW": -0.2, "RPBE": -0.11, "signs": "agree"}, "clean": {"rev-vdW-DF2": -0.98, "r²SCAN+rVV10": -1.19, "optB88-vdW": -1.0, "RPBE": -0.97}}, "rise_of_the_top_from_the_clean_face_eV": {"rev-vdW-DF2": 0.15, "r²SCAN+rVV10": 0.03, "optB88-vdW": 0.15, "RPBE": 0.39, "range": "0.36 eV, 200% of their mean size (0.12 eV without RPBE)", "signs": "too near zero to tell"}, "rates": {"about": "By transition-state theory, at kT/h over the highest in free energy of the top and the two sides, with no tunnelling, diffusion or count of equivalent paths. Where two fragments meet, a constant is per site, and is to be multiplied by both coverages. The adsorbate's atoms vibrate harmonically on a rigid slab, with imaginary modes and those under 50 cm⁻¹ raised to that, which understates the entropy of what is loosely bound. They leave out the layer's own vibrations and the entropy of its arrangements.", "°C": [200, 300, 400], "forward": {"rev-vdW-DF2_zero_point_change_to_the_top_eV": 0.05, "rev-vdW-DF2_prefactor_over_the_top_at_300_°C_per_s": "5.1e+10", "log10_rate_constant_per_s": {"rev-vdW-DF2": [1.2, 2.8, 3.9], "r²SCAN+rVV10": [3.0, 4.2, 5.1], "optB88-vdW": [0.4, 2.1, 3.4], "RPBE": [-2.1, 0.1, 1.6], "range": [5.1, 4.1, 3.5], "range_without_RPBE": [2.6, 2.1, 1.7]}}, "backward": {"rev-vdW-DF2_zero_point_change_to_the_top_eV": -0.01, "rev-vdW-DF2_prefactor_over_the_top_at_300_°C_per_s": "2.5e+13", "log10_rate_constant_per_s": {"rev-vdW-DF2": [1.0, 3.2, 4.8], "r²SCAN+rVV10": [0.4, 2.8, 4.5], "optB88-vdW": [1.4, 3.6, 5.1], "RPBE": [-0.2, 2.3, 4.0], "range": [1.6, 1.3, 1.1], "range_without_RPBE": [1.0, 0.8, 0.6]}}, "from_the_gas": {"about": "Of an ideal gas that is trapped at every collision, and then either leaves or takes this step, on 15 sites a nm². It assumes a free way to where the path begins, which may be a ready hole in the layer, so the real chance may be orders of magnitude lower.", "collisions_per_site_and_s_at_10_Pa": [57000.0, 52000.0, 48000.0], "log10_chance_per_collision_if_the_way_in_is_free": {"rev-vdW-DF2": [-10.4, -8.7, -7.6], "r²SCAN+rVV10": [-8.7, -7.4, -6.4], "optB88-vdW": [-10.9, -9.1, -7.9], "RPBE": [-14.6, -12.2, -10.5], "range": [5.9, 4.8, 4.1], "range_without_RPBE": [2.2, 1.7, 1.5]}}}, "in_rev-vdW-DF2": {"apart": {"H2*": "it lies clear of the slab", "H*": "H to 1 Mo and 1 Si"}, "along_the_path": {"before": {"eV_against_the_top_on_the_structures_mesh": -0.88, "parting_H1–H2_Å": 0.75, "bonded": "it lies clear of the slab"}, "top": {"eV_against_the_top_on_the_structures_mesh": 0.0, "parting_H1–H2_Å": 0.77, "bonded": "no bond to the slab"}, "after": {"eV_against_the_top_on_the_structures_mesh": -0.59, "parting_H1–H2_Å": 0.94, "bonded": "H to 1 Mo (×2)"}}, "at_the_top": {"bonds_to_the_slab_Å": "none, and the nearest contact is 2.37 Å", "own_bonds_Å": {"H1–H2": 0.77}, "bader_charge_e": -0.01, "bader_charges_e": {"H1": 0.06, "H2": -0.08}, "work_function_eV": {"the_layer_alone": 5.91, "with_it": 5.7}, "wavenumbers_cm-1": "365i 273 309 431 658 3912", "to_the_nearest_spectators_Å": ["H1–Cl(l) 2.50", "H1–Cl(l) 2.74", "H1–Cl(l) 3.15"], "structure_Å": "H1 0.00 0.00 0.75; H2 0.05 -0.56 0.22; Cl(l) 1.99 1.34 1.45; Cl(l) -2.43 -1.09 1.41; Cl(l) -0.73 3.06 0.81"}}, "notes": ["The two faces' tops are bound in unlike ways, so their difference includes a change of path."], "notes_on_the_results": {"doubts": ["H2*, with the layer, moves an atom of the slab by about 1.78 Å, so it doesn't simply lie on the face as that was cut.", "H*, with the layer, moves an atom of the slab by about 1.33 Å, so it doesn't simply lie on the face as that was cut.", "The top, with the layer, moves an atom of the slab by about 1.75 Å, so it doesn't simply lie on the face as that was cut.", "The top is taken against the reactant's rearranged layer too."]}, "run_times": ["a search for a fragment's layers with the learned potential PET-MAD (102 atoms): 1,778 s on 16 vCPUs (AMD EPYC).", "anneals by molecular dynamics, and relaxations with a learned potential, and not DFT (94 atoms): 93 s on one shared H100.", "relaxations with a learned potential, and not DFT (94 atoms): 1 s on one shared H100.", "rev-vdW-DF2 relaxation of a slab in our DFT code, 5 runs (94 atoms): 45 to 129 s each on 16 vCPUs (AMD EPYC).", "rev-vdW-DF2 single point on a slab in our DFT code, with a search for lower electronic states, 5 runs (94 to 96 atoms): 72 to 1,157 s each on 16 vCPUs (AMD EPYC, Intel Xeon).", "a search for a fragment's poses with the learned potential PET-MAD (86 atoms): 152 s on 16 vCPUs (AMD EPYC).", "a search for a step's saddles with the learned potential PET-MAD, 3 runs (86 to 96 atoms): 977 to 2,344 s each on 16 vCPUs (AMD EPYC, Intel Xeon).", "a search for a fragment's poses among spectators with the learned potential PET-MAD (96 atoms): 554 s on 16 vCPUs (AMD EPYC).", "rev-vdW-DF2 search for a saddle and its ends in our DFT code, with the learned potential PET-MAD choosing the steps, 2 runs (96 atoms): 373 to 735 s each on 16 vCPUs (AMD EPYC, Intel Xeon).", "r²SCAN+rVV10 single point on a slab in our DFT code, with a search for lower electronic states, 3 runs (94 to 96 atoms): 91 to 310 s each on 16 vCPUs (AMD EPYC, Intel Xeon).", "optB88-vdW single point on a slab in our DFT code, with a search for lower electronic states, 3 runs (94 to 96 atoms): 32 to 60 s each on 16 vCPUs (AMD EPYC, Intel Xeon).", "RPBE single point on a slab in our DFT code, with a search for lower electronic states, 3 runs (94 to 96 atoms): 29 to 44 s each on 16 vCPUs (AMD EPYC, Intel Xeon).", "rev-vdW-DF2 force constants of an adsorbate by finite differences in our DFT code (96 atoms): 397 s on 16 vCPUs (Intel Xeon)."]}